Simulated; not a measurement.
{"formula": "AcRh(AsO4)2", "space_group": "C2/m", "property": "band gap", "method": {"name": "HSE06, without phonons or spin–orbit coupling, but for the values that name the coupling", "program": "dft", "known_error": "In our tests on 13 compounds of Ru, Rh or Os without moments, to which it gave under 2.3 eV, HSE06's gap was always wider than the measured one, by 0.35 eV on average."}, "notes": ["If this gap lies between the filled and the empty d levels of Rh, excitations within that shell can absorb light far below it.", "The change that spin–orbit coupling makes to the gap is from HSE06 made self-consistent with it.", "Coordinates of k are in the reciprocal axes of the conventional cell."], "values": {"band_gap_eV": 3.36, "gap_type": "indirect", "valence_top_at": "zone-boundary point k = (1, 0, −0.5)", "conduction_bottom_at": "zone-boundary point k = (0.5, 0.5, 0)", "least_direct_gap_eV": 3.47, "least_direct_gap_at": "zone-boundary point k = (1, 0, 0)", "band_gap_with_spin_orbit_eV": 3.38, "least_direct_gap_with_spin_orbit_eV": 3.48}, "structure": {"cell": {"a": 8.109, "b": 5.495, "c": 7.437, "beta": 94.2}, "sites": [["Rh", "2a", 0, 0, 0], ["Ac", "2c", 0, 0, 0.5], ["As", "4i", 0.3722, 0, 0.2016], ["O", "4i", 0.2474, 0, 0.0142], ["O", "4i", 0.3032, 0, 0.4111], ["O", "8j", 0.0035, 0.2467, 0.7947]], "relaxed_in": "r²SCAN", "starting_structure": "a calculated one from the Alexandria database"}, "ground_state": {"method": "r²SCAN", "program": "dft", "energy_above_hull_meV_per_atom": 42, "band_gap_eV": 1.77, "band_gap_with_spin_orbit_eV": 1.78, "magnetic_order": "none"}, "run_times": {"this_property": ["HSE06 single point with band energies, 2 runs (12 atoms): 23 s (24 k-points, bands at 1 k-point) and 47 s (63 k-points, bands at 7 k-points) on 16 vCPUs (Intel Xeon).", "HSE06+SOC single point with band energies (12 atoms, 24 k-points, bands at 1 k-point): 3.5 min on 32 vCPUs (Intel Xeon).", "Together these used 2.2 vCPU-hours."]}}